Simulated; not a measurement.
{"formula": "Ba2MnSnTe5", "space_group": "Cmc2_1", "property": "Bader charges", "method": {"name": "r²SCAN+rVV10, with Bader's analysis of the density", "program": "our DFT code", "known_error": "In our tests on over 100 crystals, our DFT code's and VASP's mean charges of an element differed by 0.01 e in the median, and by about 0.3 e at most, in perchlorates, where our DFT code's match a calculation with all the electrons."}, "notes": ["Sites are numbered by element in the order of the structure's list, and are given only where an element's atoms differ by 0.05 e or more.", "A Bader charge is not an oxidation state: in a salt it's usually smaller, and in an alloy it also counts how the atoms share the space.", "Our own script averages the atoms' charges, and gives any maximum of the density on a bond between two like atoms of a non-metal or metalloid to those atoms.", "Electrons between the atoms, as in an electride, count as an atom's unless the density has a maximum there.", "The values leave out spin–orbit coupling.", "The remaining notes are on the crystal's structure and ground state.", "r²SCAN+rVV10 can give a metal moments that are too large, or that the real one lacks, and can choose the wrong order."], "caution": "The crystal's structure or ground state is in some doubt; see the notes after the results.", "values": {"mean_charges_e": {"Ba": 1.4, "Mn": 1.0, "Sn": 0.77, "Te": -0.91}, "charges_of_unlike_sites_e": {"Te1": -0.52, "Te2": -1.15, "Te3": -0.82, "Te4": -1.21, "Te5": -0.87}, "mean_basin_volumes_Å3": {"Ba": 28.4, "Mn": 16.4, "Sn": 25.2, "Te": 44.1}}, "structure": {"cell": {"a": 4.428, "b": 21.179, "c": 13.589}, "sites": [["Ba", "4a", 0, 0.1259, 0], ["Ba", "4a", 0, 0.1276, 0.3794], ["Mn", "4a", 0, 0.2284, 0.7256], ["Sn", "4a", 0, 0.432, 0.1403], ["Te", "4a", 0, 0.0353, 0.7599], ["Te", "4a", 0, 0.2911, 0.3534], ["Te", "4a", 0, 0.3096, 0.0728], ["Te", "4a", 0, 0.3545, 0.6908], ["Te", "4a", 0, 0.4958, 0.964]], "relaxed_in": "r²SCAN+rVV10", "starting_structure": "a calculated one from the Alexandria database"}, "ground_state": {"method": "r²SCAN+rVV10", "program": "our DFT code", "energy_above_hull_meV_per_atom": 52, "magnetic_order": "antiferromagnetic", "kind_of_order_is_decided_in_this_method": false}, "notes_on_the_results": {"notes": ["The remaining notes are on the crystal's structure and ground state.", "The magnetic order is undecided, since the lowest states are too close to rank with confidence.", "The ground state's bands, in r²SCAN+rVV10, touch or overlap only slightly, and that functional can close a real gap.", "Spin–orbit coupling takes the ground state's density of states at the Fermi level from 0.08 to 0.05 per eV per atom."]}, "run_times": {"this_property": ["Our DFT code, r²SCAN+rVV10 single point with Bader charges (36 atoms, 72 k-points, spin-polarised): 5.6 min on 16 vCPUs (AMD EPYC)."]}}